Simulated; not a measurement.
{"formula": "Na3PaSn2Se6", "space_group": "C2/m", "property": "refractive index and optical absorption", "method": {"name": "r²SCAN+rVV10 by independent particles, moved to HSE06's gap, without excitons, local fields, phonons or spin–orbit coupling", "program": "dft", "known_error": "In our tests on 54 crystals with direct gaps over 1.2 eV, it missed the refractive index measured below the gap by 3% on average, while Abbe numbers were about a quarter too high, and absorption near the edge was often only half the measured."}, "notes": ["If p, d or f levels of Pa form a band edge, spin–orbit coupling mixes them, which can brighten a weak or forbidden transition, though not one that parity forbids, and can shrink the spread between polarisations. r²SCAN+rVV10 misplaces the f levels of Pa, so the transitions from or to them are unreliable.", "The onsets share the error of HSE06's gap. In our three tests on gaps that end in an empty f level, HSE06 without spin–orbit coupling lay 0 to 1.1 eV above the measured optical gap.", "Coordinates of k are in the reciprocal axes of the conventional cell.", "The remaining notes are on the crystal's structure and ground state.", "Few compounds of Pa have been made, so a missing competing phase is likelier than usual.", "With spin–orbit coupling a gap in r²SCAN+rVV10 is usually too narrow, so it needn't be nearer the real one than the gap without."], "caution": "Some of these results are doubtful; see the notes after them.", "values": {"refractive_index_at_long_wavelengths": 2.78, "electronic_permittivity": 7.7, "refractive_index_at_589_nm": 3.23, "refractive_index_at_589_nm_by_polarisation": {"perpendicular to the ab plane": 2.74, "along a": 3.45, "along b": 3.45}, "birefringence_at_long_wavelengths": 0.392, "birefringence_at_589_nm": 0.713, "abbe_number": null, "onset_of_direct_absorption_at_1_per_μm_eV": 2.11, "onset_above_band_gap_eV": 0.37, "onset_of_direct_absorption_at_10_per_μm_eV": 2.43, "direct_absorption_at_589_nm_per_μm": 0.96, "efficiency_of_an_ideal_solar_cell_0.5_μm_thick_by_direct_absorption_percent": 17.7}, "structure": {"cell": {"a": 7.366, "b": 12.768, "c": 7.133, "beta": 110.26}, "sites": [["Na", "2a", 0, 0, 0], ["Na", "4g", 0, 0.3258, 0], ["Pa", "2d", 0, 0.5, 0.5], ["Sn", "4h", 0, 0.1651, 0.5], ["Se", "4i", 0.2648, 0, 0.7329], ["Se", "8j", 0.2352, 0.3432, 0.7347]], "relaxed_in": "r²SCAN+rVV10", "starting_structure": "a calculated one from the Alexandria database"}, "ground_state": {"method": "r²SCAN+rVV10", "program": "dft", "energy_above_hull_meV_per_atom": 2, "magnetic_order": "none"}, "notes_on_the_results": {"notes": ["Every transition is moved up by 0.73 eV, which makes the least direct gap 1.80 eV, as in HSE06. The band gap in HSE06 is 1.74 eV, and without phonons nothing is absorbed between the two.", "The transition across r²SCAN+rVV10's least direct gap, at the zone-boundary point k = (0, 1, 0), is forbidden or nearly so: its Kane energy 2|p|²/m is under 0.01 eV. The first transition at that point whose mean Kane energy is 1 eV or more lies 1.70 eV higher.", "Direct absorption that is under 1 per μm, but can still matter in a thick piece, begins at the least direct gap of 1.80 eV.", "Some polarisation reaches 1 per μm at 2.09 eV, and at 2.21 eV all of them do, a spread of 0.12 eV. The first polarisation lies nearly perpendicular to the bc plane and the last nearly perpendicular to the ab plane, 70° apart.", "Up to 9 eV, the mean ε₂, smoothed by 0.1 eV, has peaks of 3.1 at 2.6 eV, 15 at 3.8 eV, 14 at 5.2 eV and 5.9 at 7.8 eV.", "Light of 589 nm lies above the direct gap, so the index there is the real part of a complex one, which we haven't tested and which can change fast with the wavelength. The mean index rises by 0.1779 from 656 to 486 nm, for an Abbe number of 12.6, which doesn't count, since the crystal absorbs at or near those wavelengths.", "Sunlight (AM1.5G) offers 21.4 mA/cm² above the band gap of 1.74 eV, of which a film 500 nm thick on a mirror, with no reflection at its front, absorbs 13.5 by direct transitions. With only the radiative loss of a perfect absorber with that gap, a film's efficiency would be 17.7%.", "Spin–orbit coupling, which is left out, narrows the least direct gap by 0.14 eV, and may move the onsets by as much.", "The remaining notes are on the crystal's structure and ground state.", "At its size, the gap in r²SCAN+rVV10 is typically 20 to 40% too narrow, by our tests, and can be under half the real one."]}, "run_times": {"this_property": ["HSE06 single point with band energies (12 atoms, 60 k-points, bands at 5 k-points): 3.3 min on 16 vCPUs (AMD EPYC).", "r²SCAN+rVV10 single point with independent-particle optics (12 atoms, 4×4×4 k-mesh, 151 bands, k·p interpolation between the k-points): 1.9 min on 4 vCPUs (Intel Xeon).", "r²SCAN+rVV10 single point with independent-particle optics (12 atoms, 4×4×4 k-mesh, 1 k-point for the optics, 31 empty bands): 57 s on 4 vCPUs (Intel Xeon).", "Together these used 64 vCPU-minutes."]}}